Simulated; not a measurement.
{"formula": "Fr3MoF8", "space_group": "I-42m", "property": "refractive index and optical absorption", "method": {"name": "r²SCAN+U by independent particles, moved to HSE06's gap, without excitons, local fields, phonons or spin–orbit coupling", "program": "dft", "known_error": "We have no test on magnets, and in our tests on 54 other crystals with direct gaps over 1.2 eV, it missed the refractive index measured below the gap by 3% on average."}, "notes": ["In a magnet one shift for all transitions is crude, and those within an ion's own shell, which colour many such crystals, are missing.", "Spin–orbit coupling, which is left out, may change the gap and this spectrum.", "The onsets share the error of HSE06's gap. In our one test on a magnet of a 4d or 5d metal HSE06's gap was about 2 eV wider than the measured one, and in 44 magnetic insulators of 3d metals it missed by 0.7 eV on average.", "Coordinates of k are in the reciprocal axes of the conventional cell.", "The remaining notes are on the crystal's structure and ground state.", "Nearly all the compounds of Fr from which the hull is built are copies of like elements' compounds, so a missing competing phase is likelier than usual.", "The gap in r²SCAN+U may be too narrow, but a U on Mo or W can also open a gap in a crystal that is really a metal.", "r²SCAN+U can choose the wrong magnetic order, or give one to a crystal that really has none.", "A U can give moments to a compound with one d electron that really has none, as it does the metal SrVO₃, and VO₂, whose ions really pair."], "caution": "The crystal's structure or ground state is in some doubt; see the notes after the results.", "values": {"refractive_index_at_long_wavelengths": 1.65, "electronic_permittivity": 2.71, "refractive_index_at_589_nm": 1.67, "refractive_index_at_589_nm_by_polarisation": {"across c": 1.66, "along c": 1.68}, "birefringence_at_long_wavelengths": 0.023, "birefringence_at_589_nm": 0.024, "abbe_number": 51, "onset_of_direct_absorption_at_1_per_μm_eV": 6.14, "onset_above_band_gap_eV": 2.51, "onset_of_direct_absorption_at_10_per_μm_eV": 6.76, "direct_absorption_at_589_nm_per_μm": 0, "efficiency_of_an_ideal_solar_cell_0.5_μm_thick_by_direct_absorption_percent": 0.0}, "structure": {"cell": {"a": 7.264, "c": 9.186}, "sites": [["Fr", "2a", 0, 0, 0], ["Fr", "4d", 0, 0.5, 0.25], ["Mo", "2b", 0, 0, 0.5], ["F", "8i", 0.1137, 0.1137, 0.3244], ["F", "8i", 0.1879, 0.1879, 0.5649]], "relaxed_in": "r²SCAN+U (U = 2.7 eV on Mo)", "starting_structure": "a guess, made by putting other elements into another crystal's structure, with its cell estimated from like compounds, by learned potentials and a fit to DFT's volumes"}, "ground_state": {"method": "r²SCAN+U", "program": "dft", "energy_above_hull_meV_per_atom": 0, "magnetic_order": "ferromagnetic", "kind_of_order_is_decided_in_this_method": false}, "notes_on_the_results": {"notes": ["Every transition is moved up by 0.54 eV, which makes the least direct gap 3.82 eV, as in HSE06. The band gap in HSE06 is 3.63 eV, and without a phonon or the flip of a spin nothing is absorbed between the two.", "The transition across r²SCAN+U's least direct gap, at a point near k = (0.17, 0, 1), is forbidden or nearly so: its Kane energy 2|p|²/m is under 0.01 eV. The first transition at that point whose mean Kane energy is 1 eV or more lies 2.93 eV higher.", "Direct absorption that is under 1 per μm, but can still matter in a thick piece, begins at the least direct gap of 3.82 eV.", "Some polarisation reaches 1 per μm at 5.95 eV, and at 6.15 eV all of them do, a spread of 0.20 eV. By axis, it is first reached at 6.14 eV across c and 5.95 eV along c. In between, the strongest absorption falls back to 0.91 per μm, at 6.12 eV.", "Up to 11 eV, the mean ε₂, smoothed by 0.1 eV, has 6 peaks, of which the lowest in energy and the most prominent are 1.6 at 7.1 eV, 3.0 at 7.8 eV, 3.1 at 8.4 eV and 2.7 at 9.6 eV.", "The remaining notes are on the crystal's structure and ground state.", "The magnetic order is undecided, since the lowest states are too close to rank with confidence.", "The gap depends on the order: in r²SCAN+U and on the same k-points, another state, with opposed spins and no net moment, has a gap that is 0.11 eV wider."]}, "run_times": {"this_property": ["HSE06 single point with band energies (12 atoms, 3×3×3 k-mesh, bands at 5 k-points, spin-polarised): 21 s on 32 vCPUs (Intel Xeon).", "r²SCAN+U single point with independent-particle optics, 2 runs (12 atoms, 192 k-points, spin-polarised): 2.7 min (1 k-point for the optics, 28 empty bands) and 32 min (52 empty bands, k·p interpolation between the k-points) on 4 vCPUs (Intel Xeon).", "Together these used 2.5 vCPU-hours."]}}